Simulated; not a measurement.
{"formula": "Ga2TeSe2", "space_group": "I4_1md", "property": "point defect", "of": {"defect": "Ga vacancy"}, "method": {"name": "r²SCAN+rVV10 supercell at one k-point, searched from several starting structures in PBEsol, corrected for its size, and set against HSE06's band edges", "program": "VASP 6.6.1, with our DFT code for the band edges and the permittivity, and pydefect 0.10.1 for the correction", "known_error": "This sort of defect wasn't checked systematically, but donors' levels deeper than 0.1 eV were 0.4 eV from measured ones on average, and anion vacancies' 0.6 eV; formation energies were 0.5 eV off for Schottky and Frenkel pairs, nearly all in halides, and a like calculation of neutral oxygen vacancies was 0.8 eV off."}, "notes": ["Charges from +1 to −3 were calculated, in a supercell of 50 atoms whose images lie 10.7 Å apart. There, at one mean-value k-point, away from Γ, VASP relaxed 34 defect structures with PBEsol, and then, with r²SCAN+rVV10, the best at each charge that the defect held. A relaxation stops, often at its first step in the second functional, once it is predicted to gain under 4 meV more in the first or 8 meV in the second, and that gain is counted. One that runs out of steps may have up to 50 meV left. The size correction (after Kumagai and Oba) uses a static permittivity of 7.8 to 9.5 by axis.", "At a charge of −1 or above, the vacancy's holes can bond the anions around it in many ways. So further starting structures brought those anions together, or moved one towards the empty site. The most promising new structures, if any, were also relaxed in r²SCAN+rVV10, and count where it finds them clearly lower. A still lower one isn't ruled out.", "The remaining notes are on the crystal's structure and ground state.", "The gap in r²SCAN+rVV10 is typically 20 to 30% too narrow, by our tests.", "With spin–orbit coupling a gap in r²SCAN+rVV10 is usually too narrow, so it needn't be nearer the real one than the gap without."], "values": {"host_band_gap_eV": 2.52, "stable_charges": [1, 0, -1, -2, -3], "transition_levels": [{"charges": "+1/0", "above_valence_band_eV": 0.59, "below_conduction_band_eV": 1.94}, {"charges": "0/-1", "above_valence_band_eV": 0.67, "below_conduction_band_eV": 1.86}, {"charges": "-1/-2", "above_valence_band_eV": 1.79, "below_conduction_band_eV": 0.73}, {"charges": "-2/-3", "above_valence_band_eV": 1.95, "below_conduction_band_eV": 0.58}], "formation_energy_with_fermi_level_at_valence_band_top_eV": {"+1": 1.4, "0": 1.99, "-1": 2.65, "-2": 4.45, "-3": 6.39}, "formation_energy_with_fermi_level_in_mid_gap_eV": 1.39, "growth_for_these_energies": {"favours_the_defect": "most", "chemical_potentials_from_elements_at_0_K_eV": {"Ga": -1.03}, "in_equilibrium_with": ["elemental Te", "solid Ga₂Se₃ from the Materials Project"]}, "opposite_growth": {"chemical_potentials_from_elements_at_0_K_eV": {"Ga": -0.54}, "in_equilibrium_with": ["solid GaSe from the Materials Project", "solid GaTe from the Materials Project"], "adds_to_formation_energy_eV": 0.49}, "unpaired_electrons": {"+1": 0, "0": 1, "-1": 0, "-2": 1, "-3": 0}, "capture_of_a_carrier": {"charge_before": -2, "captures": "hole", "zero_phonon_line_eV": 1.79, "relaxation_energy_eV": 0.87, "mean_phonon_energy_meV": 9, "huang_rhys_factor": 94.1, "classical_barrier_to_nonradiative_capture_eV": 0.24, "emission_peak_if_radiative_eV": 0.92, "emission_width_at_300_K_eV": 0.5}}, "structure": {"cell": {"a": 7.279, "c": 10.672}, "sites": [["Ga", "8b", 0, 0.2252, 0], ["Te", "4a", 0, 0, 0.5994], ["Se", "8b", 0, 0.2497, 0.2256]], "relaxed_in": "r²SCAN+rVV10", "starting_structure": "a calculated one from the Materials Project"}, "ground_state": {"method": "r²SCAN+rVV10", "program": "our DFT code", "energy_above_hull_meV_per_atom": 0, "magnetic_order": "none"}, "notes_on_the_results": {"notes": ["Aligned by the mean electrostatic potential, HSE06's valence-band top lies 0.24 eV below r²SCAN+rVV10's, and its conduction-band bottom 0.27 eV above r²SCAN+rVV10's, whose gap is 2.01 eV with the supercell's settings. These values leave out spin–orbit coupling, which narrows the ground state's gap by 0.17 eV. Unless it is said below, a deep level stays put while those edges move, so its depth changes by that edge's shift.", "At a charge of −3, its 3 nearest Se (at first 2.41 to 2.46 Å away) move about 0.05 Å outwards, and its nearest Te (at first 2.57 Å away) moves about 0.05 Å outwards. At a charge of −2, with one unpaired electron and 91% of the atoms' spin on one Te and one Se, its 3 nearest Se (at first 2.41 to 2.46 Å away) move by up to 0.2 Å outwards and 0.4 Å inwards, and its nearest Te (at first 2.57 Å away) moves about 0.55 Å inwards. At a charge of −1, one Te atom nearby moves 1.0 Å towards the site, and then has 1 Ga at 2.60 Å and 1 Se at 2.61 Å. At a charge of 0, with one unpaired electron and 84% of the atoms' spin on two Se, one Te atom nearby moves 1.0 Å towards the site, and then has 1 Ga at 2.59 Å and 1 Se at 2.62 Å. At a charge of +1, one Te atom nearby moves 1.0 Å towards the site, and then has 1 Ga at 2.58 Å and 1 Se at 2.62 Å, and 4 atoms have between them formed 1 Se–Se bond of 2.42 Å and 1 Se–Te bond of 2.62 Å.", "At a charge of −2 the defect can capture a hole from the valence-band top, which frees 1.79 eV. The atoms then move, by 5.9 amu^½ Å in mass-weighted distance, and give 0.87 eV to phonons, so the emission peaks at 0.92 eV. Of that relaxation, 0.10 eV is the correction for the cell's size, mostly for the ions' polarisation beyond it. The motion and its forces are only those within the cell. By the forces that set off that motion, the phonons' mean energy is 9 meV, and so the Huang–Rhys factor is 94. That makes the band 0.21 eV wide at half its height in the cold, and 0.50 eV at 300 K. The two states' parabolas cross 0.24 eV up, which is the classical barrier to capture without light. Any error in HSE06's gap passes into these energies. Stiff modes rule the phonons' mean energy, so the Huang–Rhys factor is a lower bound. In our tests in GaN, this method's emission peaks were 0.15 to 0.9 eV too low.", "With the Fermi level less than 0.39 eV below the conduction-band bottom its energy is below zero, so it would form until it had pushed the Fermi level back.", "The size correction reaches 2.1 eV, so the energy at a charge of −3 is less sure. The charges 0 and −2 are stable by 0.08 eV at most, which is within this method's error, so they may not all be stable. Only the nearest neighbours are listed, so longer bonds may be left out. HSE06 often makes so wide a gap too narrow, by a few tenths of an eV or, in the widest, by over 2 eV, so levels may lie further from one edge or both than is given, and one just inside the true gap may be missed. The edges' error also passes into the formation energies of charged states, and of those with a shallow or localised carrier."]}, "run_times": {"this_property": ["Our DFT code, r²SCAN single point, 2 runs (10 atoms): 11 s (75 k-points) and 16 s (5×5×5 k-mesh) on 4 vCPUs (Intel Xeon 6975P-C).", "Our DFT code, r²SCAN single point with band energies, 3 runs (10 atoms, 75 k-points): from 13 s (bands at 4 k-points) to 23 s (bands at 43 k-points) on 4 vCPUs, summing to 56 s.", "Our DFT code, HSE06 single point with band energies (10 atoms, 75 k-points, bands at 1 k-point): 83 s on 16 vCPUs (AMD EPYC).", "Our DFT code, r²SCAN DFPT Γ-point phonons, permittivity and Born charges with their ground state (10 atoms, 75 k-points, further k-points of its own for the field's response): 49 s on 16 vCPUs (AMD EPYC).", "pydefect, finite-size charge corrections, 36 runs: 2 to 3 s each on 4 vCPUs, summing to 80 s.", "Its runs, timed or not, include those on the perfect crystal, and any on an element, but not those behind its hull of competing phases."]}}